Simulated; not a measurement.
{"formula": "FeNi2Cu", "space_group": "I4/mmm", "property": "plasma frequency and Fermi velocity", "method": {"name": "r²SCAN", "program": "The DFT code and BoltzTraP2 26.3.1", "known_error": "In our tests on 28 metals, its plasma frequencies missed the measured ones by 13% in the median and were mostly too high, most of all in the magnets Fe and FeSn, at 1.7 and 2.6 times the measured."}, "notes": ["BoltzTraP2 interpolated the bands from 399 irreducible k-points. The sums over the Fermi surface are at 300 K, without spin–orbit coupling. The plasma frequency is Drude's, unscreened. All electrons are taken to have one mean free path λ, which isn't calculated. Correlations that make electrons heavier are left out.", "These are the figures of the magnetic order that is given, and can change much with that order.", "The remaining notes are on the crystal's structure and ground state.", "r²SCAN puts the magnetic metals Cr, Fe and Co too low in energy beside many of their compounds, so one that has been made can seem unstable, most of all where that element is among its competing phases.", "r²SCAN can give a metal moments that are too large, or that the real one lacks, and can choose the wrong order."], "values": {"plasma_frequency_eV": 6.42, "rms_fermi_velocity_1e5_m_per_s": 6.13, "resistivity_times_mean_free_path_1e-16_ohm_m2": 8.58, "lowest_plasma_frequency_eV": 6.01, "highest_plasma_frequency_eV": 7.18, "resistivity_times_mean_free_path_along_best_axis_1e-16_ohm_m2": 6.45, "resistivity_times_mean_free_path_along_worst_axis_1e-16_ohm_m2": 10.3, "spin_polarisation_of_current_percent": 52}, "structure": {"cell": {"a": 3.621, "c": 6.747}, "sites": [["Fe", "2a", 0, 0, 0], ["Ni", "4d", 0, 0.5, 0.25], ["Cu", "2b", 0, 0, 0.5]], "relaxed_in": "r²SCAN", "starting_structure": "a calculated one from the Alexandria database"}, "ground_state": {"method": "r²SCAN", "program": "dft", "energy_above_hull_meV_per_atom": 39, "magnetic_order": "ferromagnetic"}, "notes_on_the_results": {"notes": ["The plasma frequency is 6.01 eV in the ab plane and 7.18 along c, with a root mean square of 6.42.", "The resistivity times λ is 10.3 × 10⁻¹⁶ Ω m² in the ab plane and 6.45 along c, with a harmonic mean of 8.58.", "The mean plasma frequency is 5.60 eV for the majority spin and 3.16 eV for the minority spin, which add in squares. In these sums the two spins have 0.13 and 0.33 states per eV and atom, with root-mean-square velocities of 10.0 and 3.56 × 10⁵ m/s. With one relaxation time, the current's spin polarisation is 52%, in favour of the majority spin."]}, "run_times": {"this_property": ["r²SCAN single point with band energies (4 atoms, 4,800 k-points, bands at 153 k-points, spin-polarised): 31 s on 4 vCPUs (AMD EPYC).", "r²SCAN single point with band energies, 2 runs (4 atoms, 4,800 k-points, spin-polarised): 15 s (bands at 399 k-points) and 19 s (bands at 320 k-points) on 16 vCPUs (AMD EPYC).", "BoltzTraP2, band interpolation and Boltzmann transport, 2 runs (4 atoms, 9 bands): 16 s (153 irreducible k-points) and 17 s (399 irreducible k-points) on 4 vCPUs (AMD EPYC).", "Together these used 13 vCPU-minutes."]}}